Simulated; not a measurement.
{"formula": "PbO", "space_group": "Pbcm", "property": "vacancy", "of": {"defect": "O vacancy", "charge": 0}, "method": {"name": "r²SCAN+rVV10 supercell, relaxed in a fixed cell", "program": "dft", "known_error": "In 25 pure metals the vacancy's energy was 0.3 eV from the measured one on average and up to 1.1 eV off, and O's in twelve oxides 0.8 eV and up to 1.9; no alloy or metallic compound was checked, and of magnetic compounds only two oxides, whose O vacancies were 0.3 and 0.9 eV too high."}, "notes": ["It is in a supercell of 64 atoms that repeats every 11.1 Å.", "In the compound the chemical potential of O is at most its element's, and wherever it is lower, the vacancy costs less by as much.", "Only the neutral defect was calculated, though in a crystal with a gap a charged one may cost less.", "The values leave out spin–orbit coupling.", "The remaining notes are on the crystal's structure and ground state.", "The gap in r²SCAN+rVV10 is typically 20 to 30% too narrow, by our tests.", "With spin–orbit coupling a gap in r²SCAN+rVV10 is usually too narrow, so it needn't be nearer the real one than the gap without."], "structure": {"cell": {"a": 5.93, "b": 5.509, "c": 4.706}, "sites": [["Pb", "4d", 0.2298, 0.0109, 0.25], ["O", "4d", 0.1329, 0.407, 0.25]], "relaxed_in": "r²SCAN+rVV10", "starting_structure": "a measured one from the Crystallography Open Database"}, "values": {"formation_energy_with_its_atom_put_in_its_element_eV": 3.6, "the_same_with_no_atom_moved_eV": 3.84, "element_as": "O₂ molecules", "change_of_net_moment_muB": 0.0}, "ground_state": {"method": "r²SCAN+rVV10", "program": "dft", "energy_above_hull_meV_per_atom": 0, "magnetic_order": "none"}, "notes_on_the_results": {"notes": ["Relaxing moves the nearest atoms: 4 Pb by between 0.30 Å inwards and 0.13 Å outwards. The only distance that shortens by 0.4 Å or more, to under 3.6 Å, is Pb–Pb, from 3.87 to 3.39 Å.", "The crystal's gap in r²SCAN+rVV10 is 2.43 eV, and the vacancy leaves 2.0 electrons in it, about 1.3 eV above the valence band.", "A learned potential (PET-OMat) gave DFT its first guess, and found no other low minimum by pushing the atoms around this vacancy. From the undistorted crystal, DFT reached the same energy."]}, "run_times": {"this_property": ["The learned potential PET-OMat, relaxations of a supercell with a vacancy (63 atoms, 1 defect position): 63 s on 16 vCPUs (AMD EPYC).", "r²SCAN+rVV10 relaxation in a fixed cell, 3 runs (4 k-points): from 27 s (64 atoms, 4 steps) to 36 s (63 atoms, 7 steps) on 16 vCPUs (Intel Xeon), summing to 99 s.", "r²SCAN+rVV10 single point, 6 runs (63 atoms): from 8 s (4 k-points) to 62 s (4 k-points, spin-polarised) on 16 vCPUs, summing to 3.3 min.", "r²SCAN+rVV10 single point, 2 runs (8 atoms): 4 s (32 k-points) and 5 s (128 k-points) on 4 vCPUs (AMD EPYC).", "Together these used 96 vCPU-minutes.", "Its runs, timed or not, include those on the perfect crystal, but not any shared ones behind its element's energy."]}}